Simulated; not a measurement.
{"formula": "Mn2Co4Sn2C", "space_group": "I4/mmm", "property": "Bader charges", "method": {"name": "r²SCAN, with Bader's analysis of the density", "program": "our DFT code", "known_error": "In our tests on over 100 crystals, our DFT code's and VASP's mean charges of an element differed by 0.01 e in the median, and by about 0.3 e at most, in perchlorates, where our DFT code's match a calculation with all the electrons."}, "notes": ["A Bader charge is not an oxidation state: in a salt it's usually smaller, and in an alloy it also counts how the atoms share the space.", "Our own script averages the atoms' charges, and gives any maximum of the density on a bond between two like atoms of a non-metal or metalloid to those atoms.", "Electrons between the atoms, as in an electride, count as an atom's unless the density has a maximum there.", "The values leave out spin–orbit coupling.", "The remaining notes are on the crystal's structure and ground state.", "r²SCAN puts the magnetic metals Cr, Fe and Co too low in energy beside many of their compounds, so one that has been made can seem unstable, most of all where that element is among its competing phases.", "r²SCAN can give a metal moments that are too large, or that the real one lacks, and can choose the wrong order."], "caution": "The crystal's structure or ground state is in some doubt; see the notes after the results.", "values": {"mean_charges_e": {"Mn": 0.62, "Co": -0.11, "Sn": 0.23, "C": -1.27}, "mean_basin_volumes_Å3": {"Mn": 10.9, "Co": 12.0, "Sn": 17.1, "C": 8.9}}, "structure": {"cell": {"a": 5.678, "c": 7.011}, "sites": [["Mn", "4e", 0, 0, 0.291], ["Co", "8h", 0.2388, 0.2388, 0], ["Sn", "4d", 0, 0.5, 0.25], ["C", "2a", 0, 0, 0]], "relaxed_in": "r²SCAN", "starting_structure": "a calculated one from the Alexandria database"}, "ground_state": {"method": "r²SCAN", "program": "our DFT code", "energy_above_hull_meV_per_atom": 101, "magnetic_order": "antiferromagnetic", "kind_of_order_is_decided_in_this_method": false}, "notes_on_the_results": {"notes": ["The remaining notes are on the crystal's structure and ground state.", "The magnetic order is undecided, since the lowest states are too close to rank with confidence."]}, "run_times": {"this_property": ["Our DFT code, r²SCAN single point with Bader charges (18 atoms, 360 k-points, spin-polarised): 55 s on 16 vCPUs (AMD EPYC)."]}}